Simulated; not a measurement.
{"formula": "RbCu3S2", "space_group": "C2/m", "property": "Bader charges", "method": {"name": "r²SCAN, with Bader's analysis of the density", "program": "our DFT code", "known_error": "In our tests on over 100 crystals, our DFT code's and VASP's mean charges of an element differed by 0.01 e in the median, and by about 0.3 e at most, in perchlorates, where our DFT code's match a calculation with all the electrons."}, "notes": ["Sites are numbered by element in the order of the structure's list, and are given only where an element's atoms differ by 0.05 e or more.", "A Bader charge is not an oxidation state: in a salt it's usually smaller, and in an alloy it also counts how the atoms share the space.", "Our own script averages the atoms' charges, and gives any maximum of the density on a bond between two like atoms of a non-metal or metalloid to those atoms.", "The remaining notes are on the crystal's structure and ground state.", "A real form can lie above another if it is made at high pressure or temperature. DFT can also misrank two forms, as r²SCAN puts rutile above anatase, and hcp Co above bcc.", "r²SCAN puts Cu's and Ag's filled d levels too high, so such a compound's gap is typically 0.6 to 1.1 eV too narrow, and can close."], "structure": {"cell": {"a": 14.586, "b": 3.889, "c": 8.481, "beta": 111.84}, "sites": [["Rb", "4i", 0.1352, 0, 0.0428], ["Cu", "4i", 0.0645, 0, 0.4123], ["Cu", "4i", 0.3098, 0, 0.576], ["Cu", "4i", 0.4077, 0, 0.367], ["S", "4i", 0.1903, 0, 0.6791], ["S", "4i", 0.4749, 0, 0.75]], "relaxed_in": "r²SCAN", "starting_structure": "a calculated one from the Materials Project"}, "values": {"mean_charges_e": {"Rb": 0.8, "Cu": 0.38, "S": -0.97}, "charges_of_unlike_sites_e": {"S1": -0.95, "S2": -1.0}, "mean_basin_volumes_Å3": {"Rb": 26.0, "Cu": 12.8, "S": 23.6}}, "ground_state": {"method": "r²SCAN", "program": "our DFT code", "energy_above_hull_meV_per_atom": 39, "magnetic_order": "none"}, "notes_on_the_results": {"notes": ["The remaining notes are on the crystal's structure and ground state.", "The crystal lies 39 meV per atom above another structure of this formula, one built by analogy with a form of CsCu₃S₂, in space group P-3m1."]}, "run_times": {"this_property": ["Our DFT code, r²SCAN single point with Bader charges (12 atoms, 200 k-points): 38 s on 4 vCPUs (AMD EPYC)."]}}